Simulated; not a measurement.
{"series": "CH2C(CH2)O* + O* → CH2C(CH)O* + OH*, on the clean faces of conductors", "what_changes": "the face", "about": "These values are gathered from the members' own records, and the series may have further members that aren't given here. A pair of members is compared in the methods that have both. The methods disagree on it if two put it in opposite orders, each by more than any stated margin, and it's otherwise too close to tell if one is within that margin. Signs are counted likewise. A percentage is null where the mean size is within the margin. Agreement between methods doesn't show that they're right.", "quantities": [{"quantity": "the reaction's energy, in eV", "methods_and_checks": ["Plane-wave PAW DFT. rev-vdW-DF2 made the structures and vibrations, from starts that learned potentials proposed, and r²SCAN+rVV10, optB88-vdW and RPBE are single points on those structures. optB88-vdW is close kin to rev-vdW-DF2, so their agreement shows little, and RPBE has no dispersion, so it binds large fragments too weakly. A star marks what is adsorbed. Each fragment is alone in its cell on a clean face, where a film that grows is crowded and rough. Energies are electronic, with no zero-point energy unless they say so. Against 9 binding energies of H, O and small molecules on Ru, Rh and Ir, derived from measurements, the mean absolute error was 0.33 eV (29% of the mean size) in rev-vdW-DF2, 0.49 (43%) in r²SCAN+rVV10, 0.33 (29%) in optB88-vdW and 0.29 (25%) in RPBE. In rev-vdW-DF2, all of them were too strong. RPBE's error is mostly that of NH₃ and two alkanes, which it binds too weakly or not at all. In rev-vdW-DF2, 7 differences between them of over 0.2 eV (0.61 on average) were 25% off, and 100% had the right sign. So rev-vdW-DF2 missed our pass mark (0.2 eV and 25%, with differences under 50% off and 85% right in sign). Trends between faces are barely tested. No measured case had a halogen, a precursor or a large ligand, or was on Mo or a compound."], "members": [{"member": "Cu(111)", "rev-vdW-DF2": 0.49, "r²SCAN+rVV10": 0.45, "optB88-vdW": 0.55, "RPBE": 0.59}, {"member": "Ru(10-15)", "rev-vdW-DF2": 0.23, "r²SCAN+rVV10": 0.18, "optB88-vdW": 0.4, "RPBE": 0.41}], "agreement": {"margin": 0.05, "all methods but RPBE": {"on_each_member's_sign": {"agree": 2, "disagree": 0}, "on_each_pair's_order": {"agree": 1, "disagree": 0}}, "all methods": {"on_each_member's_sign": {"agree": 2, "disagree": 0}, "on_each_pair's_order": {"agree": 1, "disagree": 0}}, "r²SCAN+rVV10 against rev-vdW-DF2": {"on_each_member's_sign": {"agree": 2, "disagree": 0}, "on_each_pair's_order": {"agree": 1, "disagree": 0}, "mean_difference": -0.045, "mean_absolute_difference_as_percent_of_the_mean_size": 12.5, "mean_absolute_difference_in_changes_between_members_as_percent_of_their_mean_size": 3.8}, "optB88-vdW against rev-vdW-DF2": {"on_each_member's_sign": {"agree": 2, "disagree": 0}, "on_each_pair's_order": {"agree": 1, "disagree": 0}, "mean_difference": 0.115, "mean_absolute_difference_as_percent_of_the_mean_size": 31.9, "mean_absolute_difference_in_changes_between_members_as_percent_of_their_mean_size": 42.3}, "RPBE against rev-vdW-DF2": {"on_each_member's_sign": {"agree": 2, "disagree": 0}, "on_each_pair's_order": {"agree": 1, "disagree": 0}, "mean_difference": 0.14, "mean_absolute_difference_as_percent_of_the_mean_size": 38.9, "mean_absolute_difference_in_changes_between_members_as_percent_of_their_mean_size": 30.8}}}, {"quantity": "the barrier, as the rise from the reactants to the highest of them, the top and the products, in eV", "methods_and_checks": ["Plane-wave PAW DFT. rev-vdW-DF2 made the structures and vibrations, from starts that learned potentials proposed, and r²SCAN+rVV10, optB88-vdW and RPBE are single points on those structures. optB88-vdW is close kin to rev-vdW-DF2, so their agreement shows little, and RPBE has no dispersion, so it binds large fragments too weakly. A star marks what is adsorbed. Each fragment is alone in its cell on a clean face, where a film that grows is crowded and rough. Energies are electronic, with no zero-point energy unless they say so. Against 15 barriers of small molecules on Ru, Rh, Ir and NiAl, derived from measurements (three are those of functionals that match molecular beams, one of them RPBE), the mean absolute error was 0.41 eV (46% of the mean size) in rev-vdW-DF2, 0.50 (55%) in r²SCAN+rVV10, 0.35 (39%) in optB88-vdW and 0.16 (18%) in RPBE. On average rev-vdW-DF2 put the 7 from the gas 0.56 eV (77%) too low, the 5 splittings on the surface 0.29 eV (31%) too low and the 3 recombinations 0.28 eV (22%) too high. In rev-vdW-DF2, 29 differences between them of over 0.2 eV (0.87 on average) were 58% off, and 86% had the right sign. So rev-vdW-DF2 missed our pass mark (0.2 eV and 25%, with differences under 50% off and 85% right in sign). RPBE met it. Trends between faces are barely tested. No measured case had a halogen, a precursor or a large ligand, or was on Mo or a silicide."], "members": [{"member": "Cu(111)", "rev-vdW-DF2": 1.23, "r²SCAN+rVV10": 1.29, "optB88-vdW": 1.31, "RPBE": 1.29}, {"member": "Ru(10-15)", "rev-vdW-DF2": 1.71, "r²SCAN+rVV10": 1.78, "optB88-vdW": 1.77, "RPBE": 1.87}], "agreement": {"margin": 0.05, "all methods but RPBE": {"on_each_member's_sign": {"agree": 2, "disagree": 0}, "on_each_pair's_order": {"agree": 1, "disagree": 0}}, "all methods": {"on_each_member's_sign": {"agree": 2, "disagree": 0}, "on_each_pair's_order": {"agree": 1, "disagree": 0}}, "r²SCAN+rVV10 against rev-vdW-DF2": {"on_each_member's_sign": {"agree": 2, "disagree": 0}, "on_each_pair's_order": {"agree": 1, "disagree": 0}, "mean_difference": 0.065, "mean_absolute_difference_as_percent_of_the_mean_size": 4.4, "mean_absolute_difference_in_changes_between_members_as_percent_of_their_mean_size": 2.1}, "optB88-vdW against rev-vdW-DF2": {"on_each_member's_sign": {"agree": 2, "disagree": 0}, "on_each_pair's_order": {"agree": 1, "disagree": 0}, "mean_difference": 0.07, "mean_absolute_difference_as_percent_of_the_mean_size": 4.8, "mean_absolute_difference_in_changes_between_members_as_percent_of_their_mean_size": 4.2}, "RPBE against rev-vdW-DF2": {"on_each_member's_sign": {"agree": 2, "disagree": 0}, "on_each_pair's_order": {"agree": 1, "disagree": 0}, "mean_difference": 0.11, "mean_absolute_difference_as_percent_of_the_mean_size": 7.5, "mean_absolute_difference_in_changes_between_members_as_percent_of_their_mean_size": 20.8}}}]}